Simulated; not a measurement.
{"formula": "La3AgSiS7", "space_group": "P6_3", "property": "point defect", "of": {"defect": "Ce on La's site"}, "method": {"name": "HSE06 supercell at one k-point, with the atoms held where r²SCAN left them after a search in PBEsol, and corrected for its size", "program": "VASP 6.6.1, with our DFT code for the band gap and the permittivities, and pydefect 0.10.1 for the correction", "known_error": "Levels of a 4f shell weren't checked against measurement, but in r²SCAN Eu's lay 1.1 and 2.9 eV nearer the valence band, in two crystals, than an empirical model of spectra puts them."}, "notes": ["Charges from +1 to −1 were calculated, in a supercell of 48 atoms whose images lie 10.5 Å apart. There, at one mean-value k-point, away from Γ, VASP relaxed eleven defect structures with PBEsol, and then, with r²SCAN, the best at each charge that the defect held. A relaxation stops, often at its first step in the second functional, once it is predicted to gain under 4 meV more in the first or 8 meV in the second, and that gain is counted. One that runs out of steps may have up to 50 meV left. The size correction (after Kumagai and Oba) uses a static permittivity of 14.9 to 15.6 by axis.", "Only the nearest neighbours are listed, so longer bonds may be left out.", "The remaining notes are on the crystal's structure and ground state.", "r²SCAN puts Cu's and Ag's filled d levels too high, so such a compound's gap is typically 0.6 to 1.1 eV too narrow, and can close."], "caution": "Some of these results are doubtful; see the notes after them.", "structure": {"cell": {"a": 10.497, "c": 5.817}, "sites": [["Ag", "2a", 0, 0, 0], ["La", "6c", 0.121, 0.3596, 0.0363], ["Si", "2b", "1/3", "2/3", 0.6251], ["S", "2b", "1/3", "2/3", 0.2638], ["S", "6c", 0.0868, 0.2637, 0.5243], ["S", "6c", 0.1194, 0.5935, 0.7659]], "relaxed_in": "r²SCAN", "starting_structure": "a measured one from the Crystallography Open Database"}, "values": {"host_band_gap_eV": 2.8, "stable_charges": [0], "transition_levels": []}, "ground_state": {"method": "r²SCAN", "program": "our DFT code", "energy_above_hull_meV_per_atom": 0, "magnetic_order": "none"}, "notes_on_the_results": {"notes": ["VASP then ran HSE06 on three of the defect's structures and on the perfect cell, with the atoms held. Those are the states that were stable in r²SCAN or might become so, with any other spin that lay lowest in PBEsol but that neither of the two could hold, and the hybrid hasn't tested any other charge. The valence-band top is the perfect cell's highest level, moved by r²SCAN's step from its k-point to the true top, and the gap of 2.8 eV is HSE06's by our DFT code.", "The defect is neutral at every Fermi level, with no level found in the gap. No positive state was found to be stable in the gap (though the crossing (+1/0) lies only 0.04 eV inside the valence band). No negative state was found to be stable in the gap.", "Counting from the valence-band top, the study from r²SCAN's energies, in the same gap, has (+1/0) at 0.79 eV.", "At a charge of 0, with one unpaired electron and 98% of the atoms' spin on one Ce, it has 8 S at 2.91 to 3.14 Å and 1 Ag at 3.33 Å, where La had 8 S at 2.92 to 3.15 Å and 1 Ag at 3.33 Å.", "In HSE06 some of the charge is in a band at a charge of −1, so that state is left out.", "Where Ce has a partly filled d or f shell, its levels are less sure, since its structures and spins come from semilocal functionals, and a hybrid too can misplace such a shell. Spin–orbit coupling is left out, though it is strong in the f shell of Ce. Much of the conduction-band bottom lies on La, whose 4f levels r²SCAN misplaces, so the defect's levels are less sure than usual.", "HSE06 often makes so wide a gap too narrow, by a few tenths of an eV or, in the widest, by over 2 eV, so levels may lie further from one edge or both than is given, and one just inside the true gap may be missed."]}, "run_times": {"this_property": ["Our DFT code, r²SCAN single point (24 atoms, 36 k-points): 22 s on 4 vCPUs (AMD EPYC).", "Our DFT code, HSE06 single point with band energies (24 atoms, 36 k-points, bands at 2 k-points): 3.0 min on 32 vCPUs (AMD EPYC).", "Our DFT code, r²SCAN single point with band energies (24 atoms, 45 k-points, bands at 4 k-points): 31 s on 4 vCPUs (AMD EPYC).", "Our DFT code, r²SCAN DFPT Γ-point phonons, permittivity and Born charges with their ground state (24 atoms, 45 k-points, further k-points of its own for the field's response): 2.6 min on 16 vCPUs (AMD EPYC).", "pydefect, finite-size charge corrections, 13 runs: 2 to 3 s each on 4 vCPUs, summing to 28 s.", "Its runs, timed or not, include those on the perfect crystal, and the semilocal search for the defect's structures."]}}